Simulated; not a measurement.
{"formula": "Tl3Sc2UTe6", "space_group": "C2/m", "property": "band gap", "method": {"name": "HSE06, without phonons or spin–orbit coupling", "program": "dft", "known_error": "We have no test on such magnets, and in our tests on four magnetic dioxides of actinides HSE06 missed the measured gap by 0.3 eV on average."}, "notes": ["Whether the gap is direct is judged in the zone of the magnetic cell, which is twice as large as the crystal's primitive cell and folds its bands.", "Spin–orbit coupling, which is left out, splits a partly filled f shell, and may change this gap markedly.", "The remaining notes are on the crystal's structure and ground state.", "A partly filled 5f shell has several states in r²SCAN, and a calculation can end in one that is up to 0.1 eV per atom above the lowest, with another gap and another ranking of the magnetic orders.", "The ground state's moments on uranium are the spins alone, without the orbital moments that spin–orbit coupling brings. The real moments on uranium, and their order, may be quite different, or they may vanish.", "r²SCAN+rVV10 can choose the wrong magnetic order, or give one to a crystal that really has none."], "caution": "The crystal's structure or ground state is in some doubt; see the notes after the results.", "values": {"band_gap_eV": 0.85, "gap_type": "direct", "least_direct_gap_eV": 0.85, "band_gap_with_spin_orbit_eV": null}, "structure": {"cell": {"a": 7.5, "b": 12.96, "c": 8.446, "beta": 107.2}, "sites": [["Tl", "2a", 0, 0, 0], ["Tl", "4g", 0, 0.3406, 0], ["Sc", "4h", 0, 0.1677, 0.5], ["U", "2d", 0, 0.5, 0.5], ["Te", "4i", 0.2166, 0, 0.7058], ["Te", "8j", 0.2464, 0.3244, 0.7119]], "relaxed_in": "r²SCAN+rVV10", "starting_structure": "a calculated one from the Alexandria database"}, "ground_state": {"method": "r²SCAN+rVV10", "program": "dft", "energy_above_hull_meV_per_atom": 10, "band_gap_eV": 0.58, "band_gap_with_spin_orbit_eV": 0.39, "magnetic_order": "antiferromagnetic"}, "notes_on_the_results": {"notes": ["HSE06 with spin–orbit coupling isn't set up here for magnets. The change that the coupling makes in r²SCAN+rVV10 would leave a gap of 0.66 eV, but what it does to this partly filled shell there needn't hold in HSE06.", "The remaining notes are on the crystal's structure and ground state.", "The ground state's band edges weren't searched for again with spin–orbit coupling, so its gap with that may be too wide."]}, "run_times": {"this_property": ["HSE06 single point with band energies, 2 runs (24 atoms, 12 k-points, bands at 9 k-points, spin-polarised): 52 to 94 min each on 32 vCPUs (Intel Xeon).", "PBEsol+U single point, 2 runs (24 atoms, 4 k-points, spin-polarised): 34 s to 14 min each on 4 vCPUs (Intel Xeon).", "PBEsol+U search for the lowest filling of the orbitals (24 atoms, 4 k-points, spin-polarised, light settings): 21 min on 4 vCPUs (Intel Xeon).", "Together these used 80 vCPU-hours."]}}